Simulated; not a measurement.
{"series": "AlH(acac)* → AlH* + acac* (acac is acetylacetonate, C5H7O2), on the clean faces of conductors", "what_changes": "the face", "about": "These values are gathered from the members' own records, and the series may have further members that aren't given here. A pair of members is compared in the methods that have both. The methods disagree on it if two put it in opposite orders, each by more than any stated margin, and it's otherwise too close to tell if one is within that margin. Signs are counted likewise. A percentage is null where the mean size is within the margin. Agreement between methods doesn't show that they're right.", "quantities": [{"quantity": "the reaction's energy, in eV", "methods_and_checks": ["Plane-wave PAW DFT. rev-vdW-DF2 made the structures and vibrations, from starts that learned potentials proposed, and r²SCAN+rVV10, optB88-vdW and RPBE are single points on those structures. optB88-vdW is close kin to rev-vdW-DF2, so their agreement shows little, and RPBE has no dispersion, so it binds large fragments too weakly. A star marks what is adsorbed. Each fragment is alone in its cell on a clean face, where a film that grows is crowded and rough. Energies are electronic, with no zero-point energy unless they say so. Against 9 binding energies of H, O and small molecules on Ru, Rh and Ir, derived from measurements, the mean absolute error was 0.33 eV (29% of the mean size) in rev-vdW-DF2, 0.49 (43%) in r²SCAN+rVV10, 0.33 (29%) in optB88-vdW and 0.29 (25%) in RPBE. In rev-vdW-DF2, all of them were too strong. RPBE's error is mostly that of NH₃ and two alkanes, which it binds too weakly or not at all. In rev-vdW-DF2, 7 differences between them of over 0.2 eV (0.61 on average) were 25% off, and 100% had the right sign. So rev-vdW-DF2 missed our pass mark (0.2 eV and 25%, with differences under 50% off and 85% right in sign). Trends between faces are barely tested. No measured case had a halogen, a precursor or a large ligand, or was on Mo or a compound. In all 26 whole reactions that were checked against tabulated enthalpies (of metal halides, carbonyls and RuO₄), all four methods put the way from the gaseous precursor to the film too far uphill, by a mean 1.6 to 1.9 eV a molecule (47% to 57% of the mean size). Their spread doesn't show this error, and how it's shared among the steps is unknown."], "members": [{"member": "Al₃Sc(111)", "rev-vdW-DF2": 0.14, "r²SCAN+rVV10": 0.11, "optB88-vdW": 0.13, "RPBE": 0.56}, {"member": "Co(0001)", "rev-vdW-DF2": 1.3, "r²SCAN+rVV10": 1.21, "optB88-vdW": 1.44, "RPBE": 2.3}, {"member": "CoAl(110)", "rev-vdW-DF2": 1.03, "r²SCAN+rVV10": 1.01, "optB88-vdW": 1.16, "RPBE": 2.05}, {"member": "Cu(111)", "rev-vdW-DF2": 2.05, "r²SCAN+rVV10": 1.96, "optB88-vdW": 2.04, "RPBE": 2.3}, {"member": "Ir(111)", "rev-vdW-DF2": 1.58, "r²SCAN+rVV10": 1.62, "optB88-vdW": 1.71, "RPBE": 2.36}, {"member": "IrAl(110)", "note": "AlH(acac)* is 0.52 eV higher in rev-vdW-DF2 in the lowest pose found with no bond past the usual limit.", "rev-vdW-DF2": 1.48, "r²SCAN+rVV10": 1.62, "optB88-vdW": 1.54, "RPBE": 2.38}, {"member": "Mo(110)", "rev-vdW-DF2": 0.28, "r²SCAN+rVV10": 0.38, "optB88-vdW": 0.26, "RPBE": 0.17}, {"member": "Ni(111)", "rev-vdW-DF2": 1.4, "r²SCAN+rVV10": 1.13, "optB88-vdW": 1.53, "RPBE": 2.34}, {"member": "NiAl(100)", "rev-vdW-DF2": -0.13, "r²SCAN+rVV10": -0.02, "optB88-vdW": -0.17, "RPBE": -0.25}, {"member": "NiAl(110)", "rev-vdW-DF2": 1.14, "r²SCAN+rVV10": 1.31, "optB88-vdW": 1.05, "RPBE": 1.34}, {"member": "Ni₂Al₃(10-11)", "rev-vdW-DF2": 0.18, "r²SCAN+rVV10": 0.1, "optB88-vdW": 0.21, "RPBE": 0.14}, {"member": "Pt(111)", "note": "AlH(acac)* has a pose 0.86 eV lower in rev-vdW-DF2 that counts as broken, though its Al–H distance is only 2.22 Å, so its energy depends on where a bond is taken to end.", "rev-vdW-DF2": 1.17, "r²SCAN+rVV10": 1.11, "optB88-vdW": 1.31, "RPBE": 1.19}, {"member": "Rh(111)", "rev-vdW-DF2": 1.44, "r²SCAN+rVV10": 1.41, "optB88-vdW": 1.56, "RPBE": 2.35}, {"member": "RhAl(110)", "rev-vdW-DF2": 1.46, "r²SCAN+rVV10": 1.61, "optB88-vdW": 1.5, "RPBE": 2.35}, {"member": "Ru(0001)", "rev-vdW-DF2": 0.92, "r²SCAN+rVV10": 0.94, "optB88-vdW": 1.11, "RPBE": 1.98}, {"member": "RuAl(100)", "rev-vdW-DF2": 1.3, "r²SCAN+rVV10": 1.73, "optB88-vdW": 1.31, "RPBE": 0.99}, {"member": "RuAl(110)", "rev-vdW-DF2": 0.87, "r²SCAN+rVV10": 0.92, "optB88-vdW": 1.04, "RPBE": 1.96}, {"member": "η₂-CuAl(001)", "rev-vdW-DF2": 0.89, "r²SCAN+rVV10": 1.0, "optB88-vdW": 0.92, "RPBE": 0.43}, {"member": "θ-CuAl₂(001)", "note": "AlH(acac)* moves an atom of the slab by 0.76 Å, so it doesn't simply lie on the face as that was cut. acac* moves an atom of the slab by 0.8 Å, so it doesn't simply lie on the face as that was cut.", "rev-vdW-DF2": 0.27, "r²SCAN+rVV10": 0.28, "optB88-vdW": 0.35, "RPBE": 0.19}, {"member": "θ-CuAl₂(101)", "rev-vdW-DF2": 0.79, "r²SCAN+rVV10": 0.75, "optB88-vdW": 0.92, "RPBE": 0.19}], "agreement": {"margin": 0.05, "all methods but RPBE": {"on_each_member's_sign": {"agree": 19, "disagree": 0, "too_close_to_tell": 1}, "on_each_pair's_order": {"agree": 158, "disagree": 16, "too_close_to_tell": 16}}, "all methods": {"on_each_member's_sign": {"agree": 19, "disagree": 0, "too_close_to_tell": 1}, "on_each_pair's_order": {"agree": 133, "disagree": 32, "too_close_to_tell": 25}}, "r²SCAN+rVV10 against rev-vdW-DF2": {"on_each_member's_sign": {"agree": 19, "disagree": 0, "too_close_to_tell": 1}, "on_each_pair's_order": {"agree": 167, "disagree": 8, "too_close_to_tell": 15}, "mean_difference": 0.031, "mean_absolute_difference_as_percent_of_the_mean_size": 10.3, "mean_absolute_difference_in_changes_between_members_as_percent_of_their_mean_size": 23.1}, "optB88-vdW against rev-vdW-DF2": {"on_each_member's_sign": {"agree": 20, "disagree": 0}, "on_each_pair's_order": {"agree": 170, "disagree": 2, "too_close_to_tell": 18}, "mean_difference": 0.068, "mean_absolute_difference_as_percent_of_the_mean_size": 8.6, "mean_absolute_difference_in_changes_between_members_as_percent_of_their_mean_size": 13.9}, "RPBE against rev-vdW-DF2": {"on_each_member's_sign": {"agree": 20, "disagree": 0}, "on_each_pair's_order": {"agree": 144, "disagree": 17, "too_close_to_tell": 29}, "mean_difference": 0.388, "mean_absolute_difference_as_percent_of_the_mean_size": 56.5, "mean_absolute_difference_in_changes_between_members_as_percent_of_their_mean_size": 100.6}}}, {"quantity": "the barrier, as the rise from the reactants to the highest of them, the top and the products, in eV", "methods_and_checks": ["Plane-wave PAW DFT. rev-vdW-DF2 made the structures and vibrations, from starts that learned potentials proposed, and r²SCAN+rVV10, optB88-vdW and RPBE are single points on those structures. optB88-vdW is close kin to rev-vdW-DF2, so their agreement shows little, and RPBE has no dispersion, so it binds large fragments too weakly. A star marks what is adsorbed. Each fragment is alone in its cell on a clean face, where a film that grows is crowded and rough. Energies are electronic, with no zero-point energy unless they say so. Against 15 barriers of small molecules on Ru, Rh, Ir and NiAl, derived from measurements (three are those of functionals that match molecular beams, one of them RPBE), the mean absolute error was 0.41 eV (46% of the mean size) in rev-vdW-DF2, 0.50 (55%) in r²SCAN+rVV10, 0.35 (39%) in optB88-vdW and 0.16 (18%) in RPBE. On average rev-vdW-DF2 put the 7 from the gas 0.56 eV (77%) too low, the 5 splittings on the surface 0.29 eV (31%) too low and the 3 recombinations 0.28 eV (22%) too high. In rev-vdW-DF2, 29 differences between them of over 0.2 eV (0.87 on average) were 58% off, and 86% had the right sign. So rev-vdW-DF2 missed our pass mark (0.2 eV and 25%, with differences under 50% off and 85% right in sign). RPBE met it. Trends between faces are barely tested. No measured case had a halogen, a precursor or a large ligand, or was on Mo or a silicide. In all 26 whole reactions that were checked against tabulated enthalpies (of metal halides, carbonyls and RuO₄), all four methods put the way from the gaseous precursor to the film too far uphill, by a mean 1.6 to 1.9 eV a molecule (47% to 57% of the mean size). Their spread doesn't show this error, and how it's shared among the steps is unknown."], "members": [{"member": "Al₃Sc(111)", "note": "The reactants are still whole on both sides of this saddle, so it only changes how they're bound.", "rev-vdW-DF2": 0.67, "r²SCAN+rVV10": 0.83, "optB88-vdW": 0.63, "RPBE": 1.5}, {"member": "Co(0001)", "rev-vdW-DF2": 1.5, "r²SCAN+rVV10": 1.53, "optB88-vdW": 1.62, "RPBE": 2.62}, {"member": "CoAl(110)", "rev-vdW-DF2": 1.99, "r²SCAN+rVV10": 2.02, "optB88-vdW": 1.98, "RPBE": 2.92}, {"member": "Cu(111)", "rev-vdW-DF2": 2.09, "r²SCAN+rVV10": 2.04, "optB88-vdW": 2.07, "RPBE": 2.42}, {"member": "Ir(111)", "rev-vdW-DF2": 2.01, "r²SCAN+rVV10": 2.05, "optB88-vdW": 2.06, "RPBE": 2.77}, {"member": "IrAl(110)", "note": "AlH(acac)* is 0.52 eV higher in rev-vdW-DF2 in the lowest pose found with no bond past the usual limit. On a rigid slab the saddle has no imaginary mode, so its lowest one is left out of the rates. The top moves an atom of the slab by 1.4 Å, so it doesn't simply lie on the face as that was cut. ", "rev-vdW-DF2": 1.96, "r²SCAN+rVV10": 2.28, "optB88-vdW": 1.84, "RPBE": 3.06}, {"member": "Mo(110)", "rev-vdW-DF2": 0.76, "r²SCAN+rVV10": 0.9, "optB88-vdW": 0.69, "RPBE": 0.62}, {"member": "Ni(111)", "rev-vdW-DF2": 1.52, "r²SCAN+rVV10": 1.21, "optB88-vdW": 1.64, "RPBE": 2.53}, {"member": "NiAl(100)", "rev-vdW-DF2": 0.84, "r²SCAN+rVV10": 1.0, "optB88-vdW": 0.85, "RPBE": 0.73}, {"member": "NiAl(110)", "rev-vdW-DF2": 1.42, "r²SCAN+rVV10": 1.69, "optB88-vdW": 1.32, "RPBE": 1.76}, {"member": "Ni₂Al₃(10-11)", "rev-vdW-DF2": 1.01, "r²SCAN+rVV10": 1.14, "optB88-vdW": 1.05, "RPBE": 1.08}, {"member": "Pt(111)", "note": "AlH(acac)* has a pose 0.86 eV lower in rev-vdW-DF2 that counts as broken, though its Al–H distance is only 2.22 Å, so its energy depends on where a bond is taken to end.", "rev-vdW-DF2": 1.38, "r²SCAN+rVV10": 1.38, "optB88-vdW": 1.43, "RPBE": 1.29}, {"member": "Rh(111)", "rev-vdW-DF2": 1.68, "r²SCAN+rVV10": 1.66, "optB88-vdW": 1.8, "RPBE": 2.65}, {"member": "RhAl(110)", "note": "On a rigid slab the saddle has no imaginary mode, so its lowest one is left out of the rates.", "rev-vdW-DF2": 1.97, "r²SCAN+rVV10": 2.3, "optB88-vdW": 1.99, "RPBE": 3.15}, {"member": "Ru(0001)", "rev-vdW-DF2": 1.3, "r²SCAN+rVV10": 1.27, "optB88-vdW": 1.46, "RPBE": 2.31}, {"member": "RuAl(100)", "note": "The saddle's mode hardly changes the reacting Al–C distance, so it's mainly another motion, such as a turn, a slide or an approach to the slab. ", "rev-vdW-DF2": 1.62, "r²SCAN+rVV10": 1.8, "optB88-vdW": 1.66, "RPBE": 1.24}, {"member": "RuAl(110)", "note": "The reactants are still whole on both sides of this saddle, so it only changes how they're bound.", "rev-vdW-DF2": 1.51, "r²SCAN+rVV10": 1.64, "optB88-vdW": 1.58, "RPBE": 2.48}, {"member": "η₂-CuAl(001)", "rev-vdW-DF2": 1.58, "r²SCAN+rVV10": 1.77, "optB88-vdW": 1.62, "RPBE": 1.25}, {"member": "θ-CuAl₂(001)", "note": "AlH(acac)* moves an atom of the slab by 0.76 Å, so it doesn't simply lie on the face as that was cut. acac* moves an atom of the slab by 0.8 Å, so it doesn't simply lie on the face as that was cut.", "rev-vdW-DF2": 0.82, "r²SCAN+rVV10": 0.85, "optB88-vdW": 0.91, "RPBE": 0.83}, {"member": "θ-CuAl₂(101)", "rev-vdW-DF2": 1.31, "r²SCAN+rVV10": 1.31, "optB88-vdW": 1.39, "RPBE": 0.86}], "agreement": {"margin": 0.05, "all methods but RPBE": {"on_each_member's_sign": {"agree": 20, "disagree": 0}, "on_each_pair's_order": {"agree": 151, "disagree": 17, "too_close_to_tell": 22}}, "all methods": {"on_each_member's_sign": {"agree": 20, "disagree": 0}, "on_each_pair's_order": {"agree": 130, "disagree": 45, "too_close_to_tell": 15}}, "r²SCAN+rVV10 against rev-vdW-DF2": {"on_each_member's_sign": {"agree": 20, "disagree": 0}, "on_each_pair's_order": {"agree": 161, "disagree": 9, "too_close_to_tell": 20}, "mean_difference": 0.0865, "mean_absolute_difference_as_percent_of_the_mean_size": 8.8, "mean_absolute_difference_in_changes_between_members_as_percent_of_their_mean_size": 31.6}, "optB88-vdW against rev-vdW-DF2": {"on_each_member's_sign": {"agree": 20, "disagree": 0}, "on_each_pair's_order": {"agree": 166, "disagree": 2, "too_close_to_tell": 22}, "mean_difference": 0.0325, "mean_absolute_difference_as_percent_of_the_mean_size": 4.7, "mean_absolute_difference_in_changes_between_members_as_percent_of_their_mean_size": 17.0}, "RPBE against rev-vdW-DF2": {"on_each_member's_sign": {"agree": 20, "disagree": 0}, "on_each_pair's_order": {"agree": 144, "disagree": 29, "too_close_to_tell": 17}, "mean_difference": 0.457, "mean_absolute_difference_as_percent_of_the_mean_size": 41.9, "mean_absolute_difference_in_changes_between_members_as_percent_of_their_mean_size": 130.5}}}]}